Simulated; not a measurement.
{"formula": "Zr2SeS2", "space_group": "C2/m", "property": "band gap", "method": {"name": "HSE06, without phonons or spin–orbit coupling", "program": "dft", "known_error": "In our tests HSE06 closed several narrow gaps, of up to 0.3 eV, and an optical one of 0.75 eV. A zero can also be false where the real crystal has a lower symmetry."}, "notes": ["The calculation keeps the crystal's symmetry, so it could miss a gap that needs orbitals or charges to order, or atoms to pair."], "structure": {"cell": {"a": 6.44, "b": 10.974, "c": 6.521, "beta": 111.01}, "sites": [["Zr", "2a", 0, 0, 0], ["Zr", "2d", 0, 0.5, 0.5], ["Zr", "4g", 0, 0.32, 0], ["Se", "4i", 0.2351, 0, 0.7379], ["S", "8j", 0.2406, 0.3328, 0.7466]], "relaxed_in": "r²SCAN", "starting_structure": "a calculated one, made by putting other elements into a structure from the Materials Project or the Crystallography Open Database and relaxing it with the learned potential PET-OMat"}, "values": {"band_gap_eV": 0.0}, "ground_state": {"method": "r²SCAN", "program": "dft", "energy_above_hull_meV_per_atom": 11, "band_gap_eV": 0.0, "magnetic_order": "none"}, "run_times": {"this_property": ["HSE06 single point with band energies (10 atoms, 84 k-points, bands at 9 k-points): 30 s on 16 vCPUs (AMD EPYC)."]}}